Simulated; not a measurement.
{"formula": "Tm2CdS4", "space_group": "Fd-3m", "property": "the gap and the moments in a hybrid functional", "method": {"name": "a hybrid functional, starting from the crystal as relaxed in r²SCAN", "program": "dft", "settings": {"hybrid": "r2SCANh"}, "run_in": "r²SCANh", "as_run": ["The DFT code calculated the crystal as relaxed in r²SCAN, with no atom moved, in r²SCANh, which has 10% exact exchange at every range, with the rest of exchange and correlation from r²SCAN."], "in_general": "Bands and any moments are made self-consistent in the hybrid from the ground state's magnetic order, with atoms held and without spin–orbit coupling. The less a crystal screens, the more exact exchange it needs. In our tests against 125 nonmagnetic solids' measured gaps, HSE06 was mostly nearer where PBE0 gave under 5 eV, which averaged 0.5 too wide. PBE0 was nearer above. Beyond 6.5 eV both fell short. The DFT code gives the levels and the moments, and our own scripts find the band edges among them.", "caveats": ["The 4f electrons of Tm are held in the core, so these bands lack their levels, some of which may really lie inside a gap.", "Our PAW files hold the 4f electrons of Tm in the core, as those of a trivalent ion, so its 4f moments and levels are left out unless a method treats that shell by name."]}, "notes": ["The DFT code calculated the crystal as relaxed in r²SCAN, with no atom moved, in r²SCANh, which has 10% exact exchange at every range, with the rest of exchange and correlation from r²SCAN.", "The 4f electrons of Tm are held in the core, so these bands lack their levels, some of which may really lie inside a gap."], "structure": {"origin_choice": 2, "cell": {"a": 11.113}, "sites": [["Tm", "16c", 0, 0, 0], ["Cd", "8b", 0.375, 0.375, 0.375], ["S", "32e", 0.2422, 0.2422, 0.2422]], "relaxed_in": "r²SCAN", "starting_structure": "a calculated one from the Materials Project"}, "values": {"band_gap_by_r²SCANh_in_eV": 2.2}, "notes_on_the_results": {"notes": ["Band gap (r²SCANh): 2.20 eV, direct, at Γ. r²SCAN's own gap is 1.61 eV, and direct."]}, "run_times": {"this_calculation": ["r²SCANh single point with band energies (14 atoms, 3×3×3 k-mesh, bands at 1 k-point): 23 s on 16 vCPUs (AMD EPYC)."]}}